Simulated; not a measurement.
{"formula": "Pd5Ag4Au", "space_group": "P4/mmm", "property": "optical response and colour of a metal", "method": {"name": "r²SCAN", "program": "dft", "known_error": "In our tests on 21 metals, its reflectance near 633 nm missed the measured one by 4 percentage points in the median, but by 19 to 28 in copper, TiN and AuAl₂, and in an earlier test by 38 in VN."}, "notes": ["The spectrum is that of independent particles, without local fields or spin–orbit coupling. The free electrons' damping isn't calculated, but taken as 0.1 eV. The transitions between bands are smeared by 0.1 eV, and their lifetimes, which would smooth peaks and dips, are left out.", "A reflectance is a flat surface's at normal incidence, and the colour is that of its mirror reflection in daylight. They and ε are means over polarisations. The film is free-standing and has that mean ε, and the sunlight is AM1.5G. The sphere is far smaller than the wavelength, and a value for a range is a mean over photon energy.", "r²SCAN puts the filled d bands of Ag too high, so any transitions from them begin too low, in a true metal by some tenths of an eV.", "The lowest plasmon is taken as the first energy at which ε₁ rises through zero with an ε₂ under 2, or under 5 if that zero is sharp. The strongest peak of energy loss can lie far higher. Over 8 eV ε₁ often grazes zero, so the plasmon can be many eV wide, and another zero could have counted. Its energy hasn't been tested against measurement."], "values": {"unscreened_plasma_energy_of_free_electrons_eV": 6.71, "least_unscreened_plasma_energy_over_polarisations_eV": 6.1, "polarisation_of_plasmon_and_onset": "across c", "lowest_plasmon_eV": 22.43, "interband_onset_eV": null, "reflectance_percent": {"450 nm": 49, "550 nm": 55, "633 nm": 59, "650 nm": 60}, "permittivity_at_633_nm": {"ε1": -6.3, "ε2": 14}, "interband_ε2": {"0.5 eV": 6.0, "0.75 eV": 13, "1 eV": 18, "1.25 eV": 18, "1.5 eV": 16, "2 eV": 13, "3 eV": 11, "5 eV": 4.6}, "plasmonic_quality_−ε1/ε2_at_633_nm": 0.45, "colour_CIELAB": {"L*": 79, "a*": 1, "b*": 6, "C*": 6}, "sunlight_absorbed_by_an_opaque_piece_percent": 35, "daylight_through_a_10_nm_film_percent": 32, "width_of_hyperbolic_range_eV": 0.0, "absorption_of_a_small_sphere_in_water_um2_per_um3": {"400 to 700 nm": 22, "700 to 1350 nm": 5.9}, "mean_interband_ε2_from_800_to_2500_nm": 15}, "structure": {"cell": {"a": 2.824, "c": 20.099}, "sites": [["Pd", "1a", 0, 0, 0], ["Pd", "2g", 0, 0, 0.1997], ["Pd", "2g", 0, 0, 0.3994], ["Ag", "2h", 0.5, 0.5, 0.0999], ["Ag", "2h", 0.5, 0.5, 0.2996], ["Au", "1d", 0.5, 0.5, 0.5]], "relaxed_in": "r²SCAN", "starting_structure": "a calculated one from the Alexandria database"}, "ground_state": {"method": "r²SCAN", "program": "dft", "energy_above_hull_meV_per_atom": 20, "magnetic_order": "none"}, "notes_on_the_results": {"notes": ["The free electrons' plasma energy is 6.71 eV (7.0 across c and 6.1 along c). The plasmon is given for light polarised across c, where the crystal conducts best. That polarisation's ε₁ first rises through zero at 6.89 eV, but with an ε₂ of 2.6 that is too damped to count as a plasmon. With such a loss a zero counts only if its width is under a fifth of its energy, and this one's width is more than that energy. The lowest zero that is sharp, or has little loss, is the plasmon at 22.43 eV.", "Up to 8 eV, the mean ε₂ of the transitions between bands has a local peak of 19 at 1.1 eV. For light polarised across c, the ε₂ of the transitions between bands is already over 1 at 0.3 eV, the lowest energy that is looked at, so no onset is given. A clear window, in which it stays under 1 just above the plasmon, is looked for only where the plasmon lies under 5 eV.", "The absorption of a small sphere of it in water has no strong, clear peak between 0.5 and 5 eV, but rises to 98 μm² per μm³ by 5 eV. The sphere's plasmon needs ε₁ near −3.5 and a small ε₂."]}, "run_times": {"this_property": ["r²SCAN single point with independent-particle optics (10 atoms, 484 k-points, 242-point k-mesh for the optics, 172 bands, k·p interpolation between the k-points): 3.5 min on 4 vCPUs (AMD EPYC)."]}}